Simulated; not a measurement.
{"formula": "Ni3OF5", "space_group": "P1", "property": "electric field gradients and quadrupole couplings", "method": {"name": "r²SCAN+U (U = 2.4 eV on Ni)", "program": "our DFT code", "known_error": "In our tests on 74 crystals, none a known magnet or with a U, 83 quadrupole couplings lay typically 10% from the measured ones, but small ones can be far off, and in four salts with nearly degenerate d orbitals Fe's Mössbauer splittings were mostly 1.6 to 3 times too large."}, "notes": ["The gradients are for atoms at rest. Vzz is the tensor's principal value of largest size. A coupling is the size of eQVzz/h, for the isotope's tabulated quadrupole moment Q (Stone, IAEA, INDC(NDS)-0833, 2021). A site's number counts its element's sites in the structure's order.", "The gradients are those of the magnetic state, whose order, uneven filling of the orbitals or slight distortion can give a site a gradient or an asymmetry that the structure's symmetry forbids. Where it makes a site's atoms differ, the largest is given. An NQR line leaves out the hyperfine field of that order, which would split it.", "The remaining notes are on the crystal's structure and ground state.", "In our tests on five chlorides and bromides, the gap in r²SCAN with a U was up to 1.5 eV too narrow. We have tested no fluoride, whose gap may be several eV too narrow.", "r²SCAN+U can choose the wrong magnetic order, or give one to a crystal that really has none."], "caution": "Some of these results are doubtful; see the notes after them.", "structure": {"cell": {"a": 5.561, "b": 5.573, "c": 7.249, "alpha": 72.24, "beta": 72.31, "gamma": 72.37}, "sites": [["Ni", "1a", 0, 0, 0], ["Ni", "1a", 0.0048, 0.0119, 0.4965], ["Ni", "1a", 0.3264, 0.3349, 0.1734], ["Ni", "1a", 0.3452, 0.3446, 0.6704], ["Ni", "1a", 0.6666, 0.6651, 0.8293], ["Ni", "1a", 0.682, 0.6534, 0.3425], ["O", "1a", 0.5744, 0.5659, 0.632], ["O", "1a", 0.9771, 0.3611, 0.3356], ["F", "1a", 0.0366, 0.645, 0.6671], ["F", "1a", 0.1086, 0.1101, 0.7012], ["F", "1a", 0.2333, 0.2324, 0.9676], ["F", "1a", 0.3038, 0.6976, 0.0006], ["F", "1a", 0.3767, 0.962, 0.3349], ["F", "1a", 0.4391, 0.4324, 0.3701], ["F", "1a", 0.6423, 0.0336, 0.67], ["F", "1a", 0.6952, 0.3025, 0.0046], ["F", "1a", 0.768, 0.7634, 0.037], ["F", "1a", 0.906, 0.8984, 0.2985]], "relaxed_in": "r²SCAN+U (U = 2.4 eV on Ni)", "starting_structure": "a calculated one from the Alexandria database"}, "values": {"sites": {"Ni1": {"Vzz_1e21_V_per_m2": -1.17, "asymmetry": 0.28, "isotope": "61Ni", "quadrupole_coupling_size_MHz": 4.58, "highest_NQR_line_MHz": 2.32}, "Ni2": {"Vzz_1e21_V_per_m2": 3.16, "asymmetry": 0.95, "isotope": "61Ni", "quadrupole_coupling_size_MHz": 12.4, "highest_NQR_line_MHz": 7.06}, "Ni3": {"Vzz_1e21_V_per_m2": -2.69, "asymmetry": 0.83, "isotope": "61Ni", "quadrupole_coupling_size_MHz": 10.5, "highest_NQR_line_MHz": 5.85}, "Ni4": {"Vzz_1e21_V_per_m2": 2.8, "asymmetry": 0.69, "isotope": "61Ni", "quadrupole_coupling_size_MHz": 11.0, "highest_NQR_line_MHz": 5.9}, "Ni5": {"Vzz_1e21_V_per_m2": -3.98, "asymmetry": 0.78, "isotope": "61Ni", "quadrupole_coupling_size_MHz": 15.6, "highest_NQR_line_MHz": 8.54}, "Ni6": {"Vzz_1e21_V_per_m2": 1.97, "asymmetry": 0.89, "isotope": "61Ni", "quadrupole_coupling_size_MHz": 7.71, "highest_NQR_line_MHz": 4.33}, "O1": {"Vzz_1e21_V_per_m2": 16.9, "asymmetry": 0.13, "Vzz_axis": "at 89° to its shortest bond (to Ni)", "isotope": "17O", "quadrupole_coupling_size_MHz": 10.4, "highest_NQR_line_MHz": 3.12}, "O2": {"Vzz_1e21_V_per_m2": 16.5, "asymmetry": 0.17, "Vzz_axis": "at 88° to its shortest bond (to Ni)", "isotope": "17O", "quadrupole_coupling_size_MHz": 10.2, "highest_NQR_line_MHz": 3.05}, "F1": {"Vzz_1e21_V_per_m2": -9.26, "asymmetry": 0.42}, "F2": {"Vzz_1e21_V_per_m2": -8.92, "asymmetry": 0.43}, "F3": {"Vzz_1e21_V_per_m2": -9.34, "asymmetry": 0.33}, "F4": {"Vzz_1e21_V_per_m2": -9.42, "asymmetry": 0.33}, "F5": {"Vzz_1e21_V_per_m2": -9.25, "asymmetry": 0.63}, "F6": {"Vzz_1e21_V_per_m2": -9.52, "asymmetry": 0.57}, "F7": {"Vzz_1e21_V_per_m2": -9.39, "asymmetry": 0.33}, "F8": {"Vzz_1e21_V_per_m2": -9.21, "asymmetry": 0.41}, "F9": {"Vzz_1e21_V_per_m2": -9.23, "asymmetry": 0.45}, "F10": {"Vzz_1e21_V_per_m2": -9.54, "asymmetry": 0.39}}}, "ground_state": {"method": "r²SCAN+U", "program": "our DFT code", "energy_above_hull_meV_per_atom": 68, "magnetic_order": "antiferromagnetic"}, "notes_on_the_results": {"notes": ["By Löwdin's projections, O1's p orbital along the axis of Vzz holds 1.23 electrons, and the two across it 1.80 each on average; O2's p orbital along the axis of Vzz holds 1.24 electrons, and the two across it 1.79 each on average. These counts move charge from anions to cations, so they compare only between sites with like neighbours, and to about 0.03 electron. In our tests such counts followed large changes of a gradient, but not always those of about 10%.", "The gradient at Ni1, Ni2, Ni3, Ni4, Ni5 and Ni6 is less sure than the known error says. In our repeats of gradients over 0.3 × 10²¹ V/m² that passed our other checks, our DFT code's and VASP's sizes differed by over a quarter at 17 of 48 sites of Ni and 12 of 44 of Ir, against 4% of all others.", "Where the asymmetry is near 1, Vzz's sign and axis say little."]}, "run_times": {"this_property": ["Our DFT code, r²SCAN+U single point with electric field gradients (36 atoms, 112 k-points, spin-polarised): 4.0 min on 16 vCPUs (AMD EPYC).", "Our DFT code, r²SCAN+U single point (36 atoms, 112 k-points, spin-polarised): 4.0 min on 16 vCPUs (AMD EPYC).", "Together these used 2.1 vCPU-hours."]}}